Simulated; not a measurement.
{"formula": "Sr4CrTa3O12", "space_group": "Im-3m", "property": "electric field gradients and quadrupole couplings", "method": {"name": "r²SCAN+U (U = 1 eV on Cr)", "program": "dft", "known_error": "In our tests on 74 crystals, none a known magnet or with a U, 83 quadrupole couplings lay typically 10% from the measured ones, but small ones can be far off, and in four salts with nearly degenerate d orbitals Fe's Mössbauer splittings were mostly 1.6 to 3 times too large."}, "notes": ["The gradients are for atoms at rest. Vzz is the tensor's principal value of largest size. A coupling is the size of eQVzz/h, for the isotope's tabulated quadrupole moment Q (Stone, IAEA, INDC(NDS)-0833, 2021). A site's number counts its element's sites in the structure's order.", "Spin–orbit coupling is left out, which can move the gradients at and beside Ta. In our tests it moved some heavy elements' by next to nothing, and Bi's in Bi₂Se₃ by over half.", "The gradients are those of the magnetic state, whose order, uneven filling of the orbitals or slight distortion can give a site a gradient or an asymmetry that the structure's symmetry forbids. Where it makes a site's atoms differ, the largest is given. An NQR line leaves out the hyperfine field of that order, which would split it.", "The remaining notes are on the crystal's structure and ground state.", "r²SCAN+U can choose the wrong magnetic order, or give one to a crystal that really has none."], "caution": "Some of these results are doubtful; see the notes after them.", "structure": {"cell": {"a": 7.989}, "sites": [["Sr", "8c", 0.25, 0.25, 0.25], ["Cr", "2a", 0, 0, 0], ["Ta", "6b", 0, 0.5, 0.5], ["O", "12d", 0.25, 0, 0.5], ["O", "12e", 0.2504, 0, 0]], "relaxed_in": "r²SCAN+U (U = 1 eV on Cr)", "starting_structure": "a calculated one from the Alexandria database"}, "values": {"sites": {"Sr": {"Vzz_1e21_V_per_m2": -2.08, "asymmetry": 0.0, "isotope": "87Sr", "quadrupole_coupling_size_MHz": 15.4, "highest_NQR_line_MHz": 2.56}, "Cr": {"Vzz_1e21_V_per_m2": 0.0}, "Ta": {"Vzz_1e21_V_per_m2": -1.78, "asymmetry": 0.0, "isotope": "181Ta", "quadrupole_coupling_size_MHz": 137, "highest_NQR_line_MHz": 29.3}, "O1": {"Vzz_1e21_V_per_m2": 0.62, "asymmetry": 0.0, "Vzz_axis": "along ⟨100⟩ (towards a neighbouring Ta)", "isotope": "17O", "quadrupole_coupling_size_MHz": 0.387, "highest_NQR_line_MHz": 0.116}, "O2": {"Vzz_1e21_V_per_m2": 2.12, "asymmetry": 0.0, "Vzz_axis": "along ⟨100⟩ (along its bonds to Cr and Ta)", "isotope": "17O", "quadrupole_coupling_size_MHz": 1.31, "highest_NQR_line_MHz": 0.394}}}, "ground_state": {"method": "r²SCAN+U", "program": "dft", "energy_above_hull_meV_per_atom": 79, "magnetic_order": "ferromagnetic"}, "notes_on_the_results": {"notes": ["By Löwdin's projections, O1's p orbital along the axis of Vzz holds 1.63 electrons, and the two across it 1.68 each on average; O2's p orbital along the axis of Vzz holds 1.62 electrons, and the two across it 1.69 each on average. These counts move charge from anions to cations, so they compare only between sites with like neighbours, and to about 0.03 electron. In our tests an imbalance of under 0.2 electron followed the gradient poorly.", "At Sr and Ta, a coarser mesh of k-points may change the gradient by up to a quarter, or by 0.04 × 10²¹ V/m² where it is small.", "The remaining notes are on the crystal's structure and ground state.", "The lowest calculated mixture of competing phases rests on the fitted energy of Cr, with which that metal's compounds are usually off by 0.1 eV for each of its atoms, and seldom by over 0.3. Alloys and other metal-rich compounds of Cr are left out in r²SCAN+U, and one of them might lower the mixture.", "The electrons with a U may settle in several states, and this is the lowest that a search found in this cell.", "The ground state's Fermi level lies about 1.1 eV above a gap of about 1.9 eV, with 2 electrons between them for every 20 atoms.", "The crystal comes out as a metal with its U, which suits insulators: a U favours moments, and an order of charges or orbitals that would open a gap can be missed."]}, "run_times": {"this_property": ["r²SCAN+U single point with electric field gradients, 2 runs (20 atoms, spin-polarised): 20 s (7×7×7 k-mesh) and 47 s (9×9×9 k-mesh) on 16 vCPUs (Intel Xeon).", "r²SCAN+U single point (20 atoms, 7×7×7 k-mesh, spin-polarised): 21 s on 16 vCPUs (AMD EPYC).", "Together these used 23 vCPU-minutes."]}}